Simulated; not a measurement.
{"material": "amorphous Sb₅₆Se₄₄", "nominal_atomic_percent": {"Sb": 56.0, "Se": 44.0}, "how_its_cells_were_made": "A learned potential (a NEP) cooled 6 melts of about 100 atoms (starting temperature 1200 K) at 0.7 K/ps, under 0.3 GPa, and another, PET-MAD, annealed them. VASP, in r²SCAN+rVV10 without spin, then relaxed each glass's atoms and volume at 0 K. The melts were cooled under a load, which was chosen to bring six trial glasses near their measured densities. So fast a quench leaves more disorder than a real glass has, and the composition may really crystallise or unmix.", "cell": "Number 2 of 6. One cell's values scatter about the glass's.", "atoms_in_the_cell": {"Sb": 56, "Se": 44}, "structure": {"method": "A learned potential's quench, last relaxed in r²SCAN+rVV10 by our DFT code.", "cubic_cell_side_angstrom": 14.571, "positions_angstrom": {"Sb": [[9.05, 3.51, 6.91], [5.2, 2.45, 11.91], [12.45, 7.62, 12.32], [13.31, 10.39, 14.08], [3.14, 6.24, 4.98], [7.24, 12.29, 6.13], [14.23, 8.83, 8.23], [2.18, 8.89, 13.0], [14.22, 7.35, 0.04], [11.81, 11.48, 3.27], [10.69, 10.91, 7.16], [2.46, 2.1, 12.78], [14.2, 8.47, 4.18], [14.38, 10.74, 2.2], [3.48, 0.63, 0.53], [3.19, 5.24, 0.59], [8.86, 13.77, 1.83], [4.23, 6.02, 11.15], [14.34, 12.89, 13.06], [5.01, 10.69, 2.81], [9.89, 1.24, 13.1], [8.56, 1.98, 2.58], [2.26, 11.67, 12.23], [3.39, 8.15, 0.96], [10.47, 10.68, 14.32], [9.16, 5.21, 12.56], [4.18, 14.42, 4.71], [12.98, 0.85, 1.17], [7.15, 8.85, 7.99], [8.48, 7.94, 3.4], [10.14, 10.68, 11.43], [6.05, 1.87, 0.01], [1.16, 5.3, 13.12], [7.58, 14.17, 13.83], [6.0, 0.94, 8.22], [6.01, 4.05, 5.58], [11.1, 6.89, 6.32], [12.71, 12.69, 9.14], [4.33, 12.68, 13.99], [6.17, 10.91, 9.83], [13.63, 3.94, 14.5], [1.94, 1.66, 8.48], [9.68, 1.21, 8.58], [10.61, 2.15, 4.77], [1.79, 12.67, 4.6], [1.67, 5.67, 8.55], [2.48, 14.57, 10.83], [6.15, 4.63, 2.74], [6.56, 5.32, 9.61], [2.26, 9.89, 7.46], [6.08, 8.07, 14.41], [4.84, 8.74, 11.86], [13.35, 14.41, 6.09], [0.09, 4.14, 4.01], [12.31, 2.43, 9.09], [11.65, 6.29, 1.35]], "Se": [[0.88, 3.59, 9.91], [6.79, 10.38, 0.95], [6.75, 1.59, 5.54], [8.59, 6.64, 5.65], [13.32, 1.73, 13.22], [10.84, 5.05, 8.13], [4.28, 2.89, 8.29], [8.39, 5.8, 1.92], [14.5, 6.27, 6.75], [5.74, 10.15, 6.2], [8.62, 3.03, 11.29], [5.23, 7.1, 8.12], [1.25, 6.34, 3.03], [5.24, 7.0, 3.59], [8.17, 6.96, 10.83], [13.21, 2.4, 6.67], [12.92, 10.75, 5.54], [11.05, 13.69, 0.28], [5.19, 5.05, 13.39], [7.63, 11.0, 11.99], [10.28, 8.03, 13.79], [12.2, 14.07, 3.7], [1.37, 12.31, 7.2], [11.06, 8.35, 2.91], [10.21, 14.54, 6.31], [13.83, 0.38, 9.92], [0.63, 7.4, 10.21], [11.73, 5.11, 11.93], [1.02, 0.57, 4.91], [12.23, 4.86, 3.58], [10.1, 2.84, 0.62], [0.65, 2.85, 1.8], [9.19, 10.73, 5.1], [8.16, 12.26, 8.59], [3.04, 11.56, 1.37], [5.98, 13.12, 3.27], [3.58, 3.7, 4.46], [5.11, 14.44, 10.82], [4.55, 13.6, 7.19], [13.97, 10.78, 10.3], [10.73, 8.6, 8.31], [10.89, 13.14, 10.97], [0.4, 13.73, 0.89], [2.11, 9.28, 4.92]]}}, "density": {"method": "The volume that VASP's r²SCAN+rVV10 gave after the learned potential's quench.", "known_error": "It was about 4% under the measured density in 32 chalcogenide glasses and films.", "g_per_cm3": 5.53}, "thermal_conductivity": {"method": "Calculated by the harmonic theory of Allen and Feldman, in r²SCAN+rVV10 without spin, by our plane-wave PAW DFT code. That relaxed the cell's atoms again at its volume, to 0.003 eV/Å, and found its force constants by perturbation theory, at 300 eV and Γ. They were interpolated to 4×4×4 wavevectors, with the long-ranged forces of the Born charges. A mode's diffusivity sums its couplings to the others by the heat flux, and we gave that sum's delta function a Gaussian's standard deviation of 0.31 meV, which is four spacings of the lower half of the modes. The modes have Bose–Einstein statistics, and the structure is frozen at every temperature. Anharmonicity, the long free paths of sound waves, any electrons' heat and a film's interfaces are left out.", "known_error": "It usually reads low, and it failed its check on changes. For about 35 chalcogenide glasses and films at room temperature, it gave a median of about 0.75 of the measured value, and 0.6 to 1.15 for eight in ten. Most bulk selenides read about 0.7, as did Ge₂Sb₂Te₅, the best-measured film, while one laboratory's films and two Te-rich glasses mostly read high. It followed the changes among bulk Ge–Ga–Se glasses, but among like tellurides it did worse than assuming none. Other temperatures are unchecked, and many such glasses soften or crystallise below 600 K.", "at_300_k_w_per_m_k": 0.17, "along_x_y_and_z_at_300_k_w_per_m_k": [0.166, 0.199, 0.146], "by_temperature_w_per_m_k": {"100 K": 0.155, "150 K": 0.164, "200 K": 0.167, "250 K": 0.169, "300 K": 0.17, "400 K": 0.171, "500 K": 0.172, "600 K": 0.172}}, "dielectric_response": {"method": "Perturbation theory in r²SCAN+rVV10 by our DFT code, on one shifted k-point, with the ions' part from the harmonic modes at Γ. One soft mode can dominate that part in a cell.", "known_error": "These weren't checked against measurements, and defect levels in a quenched cell's gap can inflate them. In 99 chalcogenide cells the electronic constant was a median 6% above that of a method in VASP, and the static one 9%. In this cell, the program warned that the k-points may be too few for this response.", "electronic_dielectric_constant": 14.6, "static_dielectric_constant": 31.2, "mean_born_charges_e": {"Sb": 1.89, "Se": -2.4}}, "run_times": ["r²SCAN+rVV10 relaxation, perturbation theory with a field and Allen–Feldman sums in our DFT code (100 atoms): 1,179 s on 16 vCPUs (AMD EPYC)."]}